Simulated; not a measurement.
{"formula": "CeCuIn", "space_group": "P-62m", "property": "plasma frequency and Fermi velocity", "method": {"name": "r²SCAN", "program": "The DFT code and BoltzTraP2 26.3.1", "known_error": "In our tests on 28 metals, its plasma frequencies missed the measured ones by 13% in the median and were mostly too high, most of all in the magnets Fe and FeSn, at 1.7 and 2.6 times the measured."}, "notes": ["BoltzTraP2 interpolated the bands from 1012 irreducible k-points. The sums over the Fermi surface are at 300 K, without spin–orbit coupling, averaged over magnetic domains. The plasma frequency is Drude's, unscreened. All electrons are taken to have one mean free path λ, which isn't calculated. Correlations that make electrons heavier are left out.", "These are the figures of the magnetic order that is given, and can change much with that order.", "Where Ce's 4f states lie at the Fermi level, their correlation can make the real velocity and plasma frequency far lower.", "The remaining notes are on the crystal's structure and ground state.", "r²SCAN leaves the 4f electron of trivalent Ce at the Fermi level, which can make an insulator a metal. A partly filled 4f shell has several states in r²SCAN, and a calculation can end in one that is up to 0.1 eV per atom above the lowest.", "r²SCAN can give a metal moments that are too large, or that the real one lacks, and can choose the wrong order."], "caution": "The crystal's structure or ground state is in some doubt; see the notes after the results.", "values": {"plasma_frequency_eV": 1.72, "rms_fermi_velocity_1e5_m_per_s": 1.91, "resistivity_times_mean_free_path_1e-16_ohm_m2": 34.6, "lowest_plasma_frequency_eV": 1.29, "highest_plasma_frequency_eV": 2.34, "resistivity_times_mean_free_path_along_best_axis_1e-16_ohm_m2": 17.9, "resistivity_times_mean_free_path_along_worst_axis_1e-16_ohm_m2": 65.1}, "structure": {"cell": {"a": 7.394, "c": 4.305}, "sites": [["Ce", "3f", 0.418, 0, 0], ["Cu", "1a", 0, 0, 0], ["Cu", "2d", "1/3", "2/3", 0.5], ["In", "3g", 0.7561, 0, 0.5]], "relaxed_in": "r²SCAN", "starting_structure": "a calculated one from the Materials Project"}, "ground_state": {"method": "r²SCAN", "program": "dft", "energy_above_hull_meV_per_atom": 0, "magnetic_order": "antiferromagnetic"}, "notes_on_the_results": {"notes": ["The plasma frequency is 1.29 eV in the ab plane and 2.34 along c, with a root mean square of 1.72. On their own k-mesh, these sums have 0.70 states per eV and atom at the Fermi level.", "The resistivity times λ is 65.1 × 10⁻¹⁶ Ω m² in the ab plane and 17.9 along c, with a harmonic mean of 34.6.", "The remaining notes are on the crystal's structure and ground state.", "Learned potentials relaxed some other structures of this formula and put them higher, and DFT didn't calculate them, so one may still be lower.", "In its magnetic order, a distortion shifts atoms by up to 0.03 Å, which is averaged out in the structure that is given."]}, "run_times": {"this_property": ["r²SCAN single point with band energies, 9 runs (18 atoms, 288 k-points, spin-polarised): from 17 min (bands at 143 k-points) to 23 min (bands at 320 k-points) on 32 vCPUs (AMD EPYC), summing to 3.0 h.", "BoltzTraP2, band interpolation and Boltzmann transport, 4 runs (18 atoms): from 9 s (28 bands, 56 irreducible k-points) to 10 s (30 bands, 1,012 irreducible k-points) on 4 vCPUs, summing to 37 s.", "Together these used 95 vCPU-hours."]}}